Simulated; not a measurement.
{"molecule": "FeCl(CO)2", "what": "The cross section and rate for the ionisation of dicarbonylchloroiron by electrons, with its polarisability, in the gas", "formula": "C2ClFeO2", "ligands": {"CO": "carbonyl"}, "about": "Each species is calculated as one molecule in vacuum, in its lowest form found. Molecules are chosen to fill series, and some have never been made.", "series": ["The ions of MCl(CO)2, in the gas", "The ions of Fe(CO)2X, in the gas", "The ions of FeClₙ(CO)2, in the gas", "The ions of FeCl(CO)ₙ, in the gas"], "method": {"structure": "The lowest form found of the neutral, a quartet, from starts that the learned potential OrbMol-v2 proposed. It was relaxed in ωB97X-D3(BJ), in PySCF.", "cross_section": "The binary-encounter-Bethe (BEB) model of Kim and Rudd (Phys. Rev. A 50, 3954), a formula with no fitted constant, on the binding and kinetic energies of Hartree–Fock orbitals from PySCF 2.15.1. Those are in def2-TZVP. The level with the largest share (76%) of the orbital that ωB97X-D3(BJ)'s ion lacks is moved to ωB97M-V's vertical ionisation energy, as is any that lies above that, and the others keep Hartree–Fock's energies, which are often too deep. The rates depend strongly on those levels, so they're rougher than the peak. It's the total over all the ions that a collision gives, but leaves out excitation followed by autoionisation. Orbitals of like energies are listed together. Atoms beyond Ne have that basis uncontracted, and SBKJC core potentials, after Huo and Kim (Chem. Phys. Lett. 319, 576). Ionisation from those cores is left out.", "on_G₀W₀'s_levels": "The same sum, on ωB97X-D3(BJ)'s orbitals in that basis, with their binding energies from PySCF's G₀W₀ (density-fitted, by analytic continuation), and with no level moved. Each estimates a band of the photoelectron spectrum, without spin–orbit coupling, though beyond about 20 eV a real band often breaks up into satellites. Levels that DFT puts deeper than 40 eV only keep DFT's energies, and are marked so. A level's make-up is Löwdin's, in the free atoms' orbitals. Each spin has levels of its own, which only roughly stand for the ion's multiplets.", "dipole_and_polarisability": "ωB97M-V without its VV10 term, in PySCF, with all electrons in x2c-TZVPPall and diffuse functions. The polarisability is the electronic part alone, from the dipole in small static fields."}, "checks_against_measurements": ["On 1 measured peak cross section of a transition metal's compound, BEB on Hartree–Fock's levels is off by 0.30 Å² (2.0%), but that is too few to judge. BEB on G₀W₀'s levels is off by 9.7%.", "The rates, and the cross sections away from the peak, aren't checked.", "On 23 measured first photoelectron bands of transition metals' compounds (mostly closed shells), G₀W₀ is off by a mean of 0.25 eV (2.6%) and at most 0.7 eV, which passes the limit of 5% that was set beforehand. Their deeper levels aren't checked.", "On 16 measured polarisabilities (of hydrides, halides, three metallocenes and OsO4), ωB97M-V is off by a mean of 0.31 Å³ (3.6%), which passes the limit of 6% that was set beforehand, as do its trends. It had no case like this one, so this counts as unchecked."], "doubts": ["Some of these results are doubtful; see the notes after them."], "vertical_ionisation_energy_eV": {"ωB97M-V": 8.21, "PBE0-D3(BJ)": 8.3, "r²SCAN-D4": 8.5, "B2GP-PLYP-D3(BJ)": 8.15, "CCSD(T)": 8.1}, "Hartree–Fock_orbitals_[binding_eV,kinetic_eV,electrons]": [[7.0, 49.2, 1, "moved to the ionisation energy"], [11.4, 35.5, 1], [11.5, 26.8, 1], [11.6, 22.3, 2], [12.2, 38.5, 1], [12.5, 166.9, 1], [12.9, 27.1, 1], [15.1, 97.6, 1], [16.5, 122.4, 1], [16.6, 164.6, 1], [17.5, 57.5, 1], [17.6, 67.7, 2], [17.9, 52.5, 3], [18.0, 78.0, 1], [18.8, 54.7, 2], [18.9, 47.0, 1], [18.9, 164.1, 1], [19.1, 181.0, 1], [19.6, 104.5, 1], [20.4, 133.4, 1], [22.6, 72.6, 3], [22.9, 66.7, 1], [28.0, 15.9, 2], [41.8, 78.3, 4], [68.3, 102.1, 1], [69.8, 102.4, 2], [80.7, 105.0, 2], [82.5, 105.9, 1], [110.7, 55.7, 1], [120.8, 56.7, 1], [309.9, 436.1, 4], [562.8, 794.4, 4]], "BEB_cross_section_Å²": {"10 eV": 0.144, "12 eV": 0.4, "15 eV": 1.45, "20 eV": 3.27, "30 eV": 6.6, "50 eV": 9.74, "70 eV": 10.7, "100 eV": 10.9, "200 eV": 9.27, "500 eV": 5.85, "1000 eV": 3.67}, "its_peak": {"eV": 89, "Å²": 10.9}, "BEB_rate_coefficient_for_Maxwellian_electrons_m³_per_s": {"kT = 2 eV": {"value": 2.7e-16, "with_the_methods'_highest_and_lowest_ionisation_energies": [2.4e-16, 2.8e-16]}, "kT = 3 eV": {"value": 2e-15, "with_the_methods'_highest_and_lowest_ionisation_energies": [1.9e-15, 2e-15]}, "kT = 5 eV": {"value": 1.3e-14, "with_the_methods'_highest_and_lowest_ionisation_energies": [1.2e-14, 1.3e-14]}, "kT = 10 eV": {"value": 6.7e-14, "with_the_methods'_highest_and_lowest_ionisation_energies": [6.6e-14, 6.8e-14]}}, "on_G₀W₀'s_levels": {"G₀W₀_levels_[binding_eV,kinetic_eV,electrons,make-up]": [[7.9, 105.4, 1, "54% Fe 3d"], [8.3, 159.2, 1, "89% Fe 3d"], [9.3, 93.9, 1, "59% Cl 3p, 29% Fe 3d"], [9.7, 95.2, 1, "43% Cl 3p, 39% Fe 3d"], [10.2, 46.8, 1, "87% Cl 3p"], [10.5, 178.4, 1, "94% Fe 3d"], [10.6, 24.2, 2, "94% Cl 3p"], [11.2, 159.6, 1, "79% Fe 3d"], [11.3, 94.4, 1, "40% Fe 3d, 40% Cl 3p"], [11.7, 44.6, 1, "78% Cl 3p"], [12.0, 163.2, 1, "86% Fe 3d"], [12.2, 112.3, 1, "56% Fe 3d, 38% Cl 3p"], [15.7, 53.3, 1, "41% C 2s, 30% C 2p"], [16.0, 76.3, 1, "28% C 2s, 26% Fe 3d"], [16.6, 48.4, 1, "29% C 2p, 25% C 2s"], [16.7, 55.6, 1, "27% C 2p, 26% O 2p"], [17.0, 55.0, 8, "67% O 2p, 29% C 2p"], [20.0, 69.9, 4, "52% O 2p, 20% C 2s"], [23.3, 15.6, 2, "93% Cl 3s"], [36.1, 79.5, 4, "57% O 2s"], [61.6, 102.5, 3, "99% Fe 3p", "DFT's"], [66.0, 104.1, 3, "99% Fe 3p", "DFT's"], [97.0, 55.6, 1, "98% Fe 3s", "DFT's"], [101.1, 56.2, 1, "98% Fe 3s", "DFT's"], [283.8, 435.4, 4, "99% C 1s", "DFT's"], [526.4, 793.7, 4, "100% O 1s", "DFT's"]], "BEB_cross_section_Å²": {"8 eV": 0.00426, "10 eV": 0.183, "12 eV": 0.814, "15 eV": 2.12, "20 eV": 4.4, "30 eV": 8.29, "50 eV": 11.9, "70 eV": 13.0, "100 eV": 13.2, "200 eV": 11.3, "500 eV": 7.16, "1000 eV": 4.49}, "its_peak": {"eV": 89, "Å²": 13.2}, "BEB_rate_coefficient_for_Maxwellian_electrons_m³_per_s": {"kT = 2 eV": 4.2e-16, "kT = 3 eV": 2.9e-15, "kT = 5 eV": 1.7e-14, "kT = 10 eV": 8.6e-14}, "agreement": "Its first level, at 7.90 eV, is 4% below ωB97M-V's vertical ionisation energy. Its peak is 21% above that on Hartree–Fock's levels, and its rate at kT = 3 eV is 47% above theirs."}, "in_ωB97M-V": {"dipole_moment_D": 4.32, "mean_polarisability_Å³": 11.7}, "atoms_in_ωB97X-D3(BJ)_Å": "Fe 0.000 0.000 0.000; Cl 0.606 -2.041 0.410; C -1.831 0.644 0.106; O -2.917 0.947 0.187; C 1.208 1.428 -0.527; O 1.968 2.209 -0.831", "notes_on_the_results": {"doubts": ["The methods disagree on the spin of FeCl(CO)2: the doublet is lower in r²SCAN-D4 and B2GP-PLYP-D3(BJ), by up to 0.22 eV. The relaxed FeCl(CO)2 is taken as the quartet in every method.", "In the reference determinant of B2GP-PLYP-D3(BJ), FeCl(CO)2 is a mixture of spins (⟨S²⟩ is 4.12, against 3.75 for a pure quartet), which makes B2GP-PLYP-D3(BJ) less sure."]}, "run_times": ["ωB97X-D3(BJ) relaxations of a neutral species, with its vibrations, and its single points in four functionals and with spin–orbit coupling, and its ions at that structure, its Hartree–Fock orbitals and its dipole in small fields, in PySCF (6 atoms): 1,875 s on 4 vCPUs (AMD EPYC).", "ωB97X-D3(BJ) single points of a neutral and its cation, with the neutral's Hartree–Fock orbitals and G0W0 levels, in PySCF (6 atoms): 69 s on 4 vCPUs (AMD EPYC)."]}